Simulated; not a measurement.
{"material": "PdZn on F-terminated diamond(110)", "family": "contacts to diamond", "design": {"semiconductor": "diamond", "face": "(110)", "contact": "PdZn", "termination": "F"}, "name": "PdZn on F-terminated diamond(110)", "semiconductor": "diamond", "semiconductor_face": "(110)", "contact": "PdZn", "contact_structure": "relaxed from COD 1538775", "contact_space_group": "P4/mmm", "spin": "none, so any magnetic order is left out", "terminating_element": "F", "segregated_element": null, "method": "Periodic cells of alternating semiconductor and contact, each with two interfaces and its own orientation of the contact, which takes the strain. The learned potential PET-MAD chose each cell's endings and arrangement. Our DFT code then relaxed all but the semiconductor's middle in r²SCAN (PAW, 480 eV). A barrier joins r²SCAN's Fermi level to the bulk's HSE06 band edges through the electrostatic potential in that middle, with spin–orbit coupling in the valence edge. It and the interface energy are means of the cell's two interfaces. The interface energy is against the bulk semiconductor and the strained contact, whose strain energy is the learned potential's, at the chemical potentials given, which are in the middle of any range that is left free, and against the pure element for any added atoms. That with no reservoir has each cell at the potentials that favour it least, of those that the two crystals allow. A relaxation has settled once its forces are under 0.12 eV/Å and the next step promises under 0.03 eV, or once they are under 0.35 eV/Å and two steps have gained under 0.03 eV.", "check_against_measurements": {"summary": "This method failed its comparison with measurements on such contacts. Against published hole barriers of 38 contacts on bare or terminated diamond, it was 0.62 eV off (root mean square), and 0.31 eV too high on average. The difference between two contacts or terminations was 0.66 eV off, which ties with the 0.67 eV of predicting none. Compounds and interface energies are unchecked. That comparison came before terminated faces were made to keep their order, and a rerun of most of those cases was no better. The calculated gap is 5.30 eV, against a measured 5.47 (as quoted by Baumann and Nemanich, Journal of Applied Physics 83, 2072, 1998). So these values are this method's, and aren't known to be a real contact's.", "properties": {}}, "notes": ["the interface energy includes the added atoms' binding, against their own gas or crystal, so it can be negative", "every interface is clean and at 0 K; the search lets the outer 3 to 4 Å of each crystal mix, which for a reactive metal can take up most or all of the contact, as that may be only 11 Å thick", "the search is short and can miss the lowest arrangement, and the barriers have no image lowering or band bending", "the k-mesh is shifted to leave out the zone's centre, so states at a band's very edge aren't sampled; a negative barrier means that the Fermi level lies in the band, and its size is rough", "VASP supplied the band edges' small steps from the k-mesh to the true extrema, and the spin–orbit shift", "each face has one terminating atom for each of its outer atoms, and the search favoured arrangements that keep that layer on it under the contact"], "caution": "Some of these results are doubtful; see the notes after them.", "electron_barrier_eV": 0.45, "hole_barrier_eV": 4.85, "hse06_band_gap_eV": 5.3, "interface_energy_J_per_m2": -3.16, "interface_energy_with_no_reservoir_J_per_m2": -2.75, "values_are": "means over the cells", "cells_without_a_result": 0, "barrier_standard_error_eV": 0.17, "barrier_standard_error_is": "from these cells' scatter", "chemical_potentials_against_the_elements_eV": {"C": 0.0, "Pd": -0.6, "Zn": -0.6}, "cells": [{"contact_face": "(001)", "contact_strains_percent": [7.0, 0.8], "area_angstrom2": 53.8, "formula": "C192F24Pd24Zn30", "electron_barrier_eV": 0.32, "hole_barrier_eV": 4.98, "interface_energy_J_per_m2": -3.02, "k_mesh": [4, 4, 1], "largest_force_eV_per_angstrom": 0.324, "relaxation_settled": false, "thickest_mixed_layer_angstrom": 0.0, "contact_atoms": 54, "contact_atoms_over_3.6_angstrom_from_the_semiconductors": 54, "structure_from_the_learned_potential": {"lattice_angstrom": [[5.035, 3.561, 0.0], [-5.035, 7.121, 0.0], [1.399, -2.133, 37.936]], "species": ["Zn", "Zn", "Zn", "Zn", "Zn", "Zn", "Pd", "Pd", "Pd", "Pd", "Pd", "Pd", "Zn", "Zn", "Zn", "Zn", "Zn", "Zn", "F", "F", "F", "F", "F", "F", "F", "F", "F", "F", "F", "F", "C", "C", "C", "C", "C", "C", "C", "C", "C", "C", "C", "C", "C", "C", "C", "C", "C", "C", "C", "C", "C", "C", "C", "C", "C", "C", "C", "C", "C", "C", "C", "C", "C", "C", "C", "C", "C", "C", "C", "C", "C", "C", "C", "C", "C", "C", "C", "C", "C", "C", "C", "C", "C", "C", "C", "C", "C", "C", "C", "C", "C", "C", "C", "C", "C", "C", "C", "C", "C", "C", "C", "C", "C", "C", "C", "C", "C", "C", "C", "C", "C", "C", "C", "C", "C", "C", "C", "C", "C", "C", "C", "C", "C", "C", "C", "C", "C", "C", "C", "C", "C", "C", "C", "C", "C", "C", "C", "C", "C", "C", "C", "C", "C", "C", "C", "C", "C", "C", "C", "C", "C", "C", "C", "C", "C", "C", "C", "C", "C", "C", "C", "C", "C", "C", "C", "C", "C", "C", "C", "C", "C", "C", "C", "C", "C", "C", "C", "C", "C", "C", "C", "C", "C", "C", "C", "C", "C", "C", "C", "C", "C", "C", "C", "C", "C", "C", "C", "C", "C", "C", "C", "C", "C", "C", "C", "C", "C", "C", "C", "C", "C", "C", "C", "C", "C", "C", "C", "C", "C", "C", "C", "C", "F", "F", "F", "F", "F", "F", "F", "F", "F", "F", "F", "F", "Zn", "Zn", "Zn", "Zn", "Zn", "Zn", "Pd", "Pd", "Pd", "Pd", "Pd", "Pd", "Zn", "Zn", "Zn", "Zn", "Zn", "Zn", "Pd", "Pd", "Pd", "Pd", "Pd", "Pd", "Zn", "Zn", "Zn", "Zn", "Zn", "Zn", "Pd", "Pd", "Pd", "Pd", "Pd", "Pd"], "cartesian_positions_angstrom": [[-0.174, 8.771, -15.894], [1.511, 6.374, -15.894], [3.186, 4.012, -15.896], [0.667, 2.23, -15.89], [-1.017, 4.617, -15.885], [-2.686, 6.966, -15.884], [1.085, 4.296, -14.321], [0.248, 0.163, -14.317], [2.762, 1.929, -14.315], [-1.426, 2.533, -14.313], [-0.566, 6.711, -14.309], [-3.134, 4.872, -14.307], [-2.683, 6.954, -12.91], [-1.014, 4.63, -12.909], [3.183, 4.009, -12.895], [1.505, 6.343, -12.827], [0.668, 2.23, -12.828], [-0.172, 8.793, -12.825], [-1.275, 8.436, -10.644], [2.522, 3.158, -10.63], [2.52, 6.7, -10.642], [-0.002, 6.714, -10.634], [-0.008, 10.251, -10.646], [0.002, 3.161, -10.643], [-2.501, 6.736, -10.612], [1.265, 1.302, -10.642], [1.268, 8.412, -10.632], [3.792, 4.853, -10.634], [1.243, 4.856, -10.637], [-1.254, 4.863, -10.62], [-1.257, 8.936, -9.359], [2.519, 2.641, -9.36], [2.508, 6.194, -9.366], [-1.262, 1.816, -9.366], [1.251, 5.369, -9.366], [0.001, 9.76, -9.365], [-3.778, 5.37, -9.363], [0.0, 2.64, -9.372], [0.001, 6.2, -9.366], [1.258, 1.816, -9.365], [-2.519, 6.196, -9.348], [-1.256, 5.376, -9.351], [-2.52, 3.575, -8.176], [2.518, 3.579, -8.172], [0.0, 3.574, -8.176], [-1.256, 7.991, -8.17], [-0.001, 0.014, -8.175], [3.776, 4.433, -8.179], [-2.519, 7.139, -8.166], [-3.778, 7.995, -8.175], [-0.0, 7.13, -8.173], [1.255, 7.994, -8.172], [1.259, 4.434, -8.175], [-1.26, 4.434, -8.171], [-0.0, 9.794, -6.915], [-1.262, 8.905, -6.913], [2.516, 2.673, -6.914], [1.256, 1.784, -6.918], [-0.006, 2.664, -6.918], [2.517, 6.227, -6.916], [1.259, 5.34, -6.913], [0.0, 6.224, -6.913], [-3.778, 5.341, -6.916], [-2.522, 6.229, -6.912], [-1.261, 1.779, -6.923], [-1.265, 5.341, -6.91], [0.001, 3.556, -5.661], [-3.779, 8.014, -5.659], [2.518, 3.562, -5.656], [-0.001, 10.686, -5.659], [-2.52, 7.122, -5.658], [-0.001, 7.118, -5.659], [-2.517, 3.558, -5.659], [3.775, 4.452, -5.664], [-1.258, 4.449, -5.654], [1.259, 4.448, -5.658], [1.259, 8.009, -5.661], [-1.258, 8.008, -5.657], [1.261, 1.778, -4.398], [2.515, 6.228, -4.401], [-1.258, 8.904, -4.401], [2.518, 2.669, -4.402], [-0.002, 6.23, -4.401], [1.258, 5.339, -4.403], [-0.0, 9.794, -4.404], [-1.257, 5.339, -4.4], [0.003, 2.666, -4.401], [-3.78, 5.34, -4.402], [-2.517, 6.228, -4.4], [-1.26, 1.778, -4.403], [-2.518, 7.121, -3.147], [1.259, 8.011, -3.147], [2.518, 3.561, -3.147], [-3.777, 8.011, -3.147], [0.0, 3.561, -3.147], [3.777, 4.451, -3.147], [0.0, 7.121, -3.147], [-1.259, 4.451, -3.147], [0.0, 0.0, -3.147], [-1.259, 8.011, -3.147], [-2.518, 3.561, -3.147], [1.259, 4.451, -3.147], [-1.259, 8.902, -1.888], [-2.518, 6.231, -1.888], [3.777, 5.341, -1.888], [2.518, 2.67, -1.888], [1.259, 5.341, -1.888], [0.0, 2.67, -1.888], [-3.777, 5.341, -1.888], [0.0, 6.231, -1.888], [1.259, 1.78, -1.888], [0.0, 9.792, -1.888], [-1.259, 5.341, -1.888], [2.518, 6.231, -1.888], [0.0, 0.0, -0.629], [-1.259, 8.011, -0.629], [0.0, 3.561, -0.629], [3.777, 4.451, -0.629], [-2.518, 3.561, -0.629], [1.259, 4.451, -0.629], [-2.518, 7.121, -0.629], [1.259, 8.011, -0.629], [2.518, 3.561, -0.629], [1.259, 0.89, -0.629], [0.0, 7.121, -0.629], [-1.259, 4.451, -0.629], [1.259, 1.78, 0.629], [0.0, 9.792, 0.629], [1.259, 5.341, 0.629], [0.0, 2.67, 0.629], [-1.259, 5.341, 0.629], [2.518, 6.231, 0.629], [-1.259, 8.902, 0.629], [-2.518, 6.231, 0.629], [-1.259, 1.78, 0.629], [2.518, 2.67, 0.629], [-3.777, 5.341, 0.629], [0.0, 6.231, 0.629], [2.518, 3.561, 1.888], [1.259, 0.89, 1.888], [-2.518, 3.561, 1.888], [1.259, 4.451, 1.888], [0.0, 7.121, 1.888], [-1.259, 4.451, 1.888], [0.0, 0.0, 1.888], [-1.259, 8.011, 1.888], [0.0, 3.561, 1.888], [3.777, 4.451, 1.888], [-2.518, 7.121, 1.888], [1.259, 8.011, 1.888], [-1.259, 1.78, 3.147], [2.518, 2.67, 3.147], [-1.259, 5.341, 3.147], [2.518, 6.231, 3.147], [-3.777, 5.341, 3.147], [0.0, 6.231, 3.147], [1.259, 1.78, 3.147], [0.0, 9.792, 3.147], [1.259, 5.341, 3.147], [0.0, 2.67, 3.147], [-1.259, 8.902, 3.147], [-2.518, 6.231, 3.147], [-1.258, 4.452, 4.398], [-2.517, 3.56, 4.401], [-0.001, 3.562, 4.404], [0.004, -0.004, 4.401], [1.261, 8.01, 4.399], [-0.0, 7.123, 4.402], [-3.778, 8.013, 4.403], [3.781, 4.448, 4.404], [-1.265, 8.011, 4.403], [-2.52, 7.12, 4.405], [1.257, 4.451, 4.4], [2.52, 3.565, 4.404], [2.518, 6.233, 5.661], [-0.003, 2.67, 5.663], [1.26, 5.343, 5.66], [-2.523, 6.228, 5.659], [-1.26, 1.776, 5.662], [-1.258, 5.341, 5.66], [0.002, 9.789, 5.663], [0.001, 6.231, 5.661], [1.261, 1.783, 5.664], [2.517, 2.675, 5.661], [-1.26, 8.905, 5.659], [-3.777, 5.335, 5.658], [0.003, 3.561, 6.918], [-1.263, 8.011, 6.914], [-1.257, 4.448, 6.918], [-0.001, 10.68, 6.92], [1.258, 4.451, 6.915], [-2.517, 7.12, 6.914], [1.259, 8.01, 6.92], [-3.778, 8.006, 6.916], [-2.516, 3.559, 6.923], [2.52, 3.566, 6.922], [3.782, 4.454, 6.923], [-0.004, 7.128, 6.915], [-0.0, 2.652, 8.182], [-1.258, 5.363, 8.172], [2.518, 2.656, 8.184], [2.519, 6.214, 8.179], [1.262, 1.793, 8.177], [-1.255, 8.918, 8.173], [0.004, 9.778, 8.181], [1.263, 5.356, 8.174], [0.005, 6.22, 8.178], [-1.26, 1.798, 8.184], [-3.775, 5.358, 8.178], [-2.519, 6.216, 8.176], [-1.257, 4.42, 9.351], [1.26, 4.422, 9.364], [0.002, 3.598, 9.365], [-1.259, 7.981, 9.365], [-2.517, 3.596, 9.366], [0.001, 0.03, 9.374], [-3.78, 7.978, 9.365], [0.007, 7.161, 9.373], [2.521, 3.598, 9.372], [3.781, 4.42, 9.37], [-2.521, 7.156, 9.368], [1.262, 7.988, 9.368], [1.247, 4.948, 10.629], [1.273, 1.374, 10.632], [-1.253, 4.958, 10.614], [-1.266, 8.504, 10.633], [0.01, 10.221, 10.656], [-0.01, 3.089, 10.643], [-0.001, 6.662, 10.652], [1.273, 8.501, 10.635], [-2.509, 6.644, 10.651], [2.546, 6.652, 10.651], [2.526, 3.094, 10.659], [3.788, 4.942, 10.644], [2.894, 4.234, 12.805], [1.217, 6.664, 12.84], [-2.98, 7.241, 12.838], [-0.451, 8.986, 12.876], [-1.289, 4.811, 12.877], [0.38, 2.486, 12.901], [0.825, 4.572, 14.309], [-0.044, 0.393, 14.304], [-0.885, 6.909, 14.305], [-3.382, 5.16, 14.313], [-1.735, 2.745, 14.31], [2.489, 2.182, 14.314], [0.382, 2.478, 15.88], [-1.289, 4.835, 15.881], [-2.976, 7.227, 15.882], [-0.451, 8.996, 15.887], [1.219, 6.64, 15.888], [2.906, 4.247, 15.892], [2.482, 2.173, 17.424], [-0.877, 6.918, 17.424], [0.807, 4.552, 17.425], [-0.032, 0.395, 17.426], [-3.387, 5.146, 17.427], [-1.714, 2.765, 17.424], [2.904, 4.249, 18.965], [-0.454, 8.998, 18.966], [1.224, 6.63, 18.964], [0.385, 2.476, 18.964], [-2.97, 7.221, 18.965], [-1.29, 4.841, 18.966], [2.481, 2.171, 20.505], [-0.874, 6.918, 20.505], [0.809, 4.552, 20.506], [-0.03, 0.398, 20.503], [-3.386, 5.144, 20.503], [-1.714, 2.764, 20.504]]}, "structure_relaxed_in_r2scan": {"lattice_angstrom": [[5.035, 3.561, 0.0], [-5.035, 7.121, 0.0], [1.388, -2.106, 40.354]], "species": ["Zn", "Zn", "Zn", "Zn", "Zn", "Zn", "Pd", "Pd", "Pd", "Pd", "Pd", "Pd", "Zn", "Zn", "Zn", "Zn", "Zn", "Zn", "F", "F", "F", "F", "F", "F", "F", "F", "F", "F", "F", "F", "C", "C", "C", "C", "C", "C", "C", "C", "C", "C", "C", "C", "C", "C", "C", "C", "C", "C", "C", "C", "C", "C", "C", "C", "C", "C", "C", "C", "C", "C", "C", "C", "C", "C", "C", "C", "C", "C", "C", "C", "C", "C", "C", "C", "C", "C", "C", "C", "C", "C", "C", "C", "C", "C", "C", "C", "C", "C", "C", "C", "C", "C", "C", "C", "C", "C", "C", "C", "C", "C", "C", "C", "C", "C", "C", "C", "C", "C", "C", "C", "C", "C", "C", "C", "C", "C", "C", "C", "C", "C", "C", "C", "C", "C", "C", "C", "C", "C", "C", "C", "C", "C", "C", "C", "C", "C", "C", "C", "C", "C", "C", "C", "C", "C", "C", "C", "C", "C", "C", "C", "C", "C", "C", "C", "C", "C", "C", "C", "C", "C", "C", "C", "C", "C", "C", "C", "C", "C", "C", "C", "C", "C", "C", "C", "C", "C", "C", "C", "C", "C", "C", "C", "C", "C", "C", "C", "C", "C", "C", "C", "C", "C", "C", "C", "C", "C", "C", "C", "C", "C", "C", "C", "C", "C", "C", "C", "C", "C", "C", "C", "C", "C", "C", "C", "C", "C", "C", "C", "C", "C", "C", "C", "F", "F", "F", "F", "F", "F", "F", "F", "F", "F", "F", "F", "Zn", "Zn", "Zn", "Zn", "Zn", "Zn", "Pd", "Pd", "Pd", "Pd", "Pd", "Pd", "Zn", "Zn", "Zn", "Zn", "Zn", "Zn", "Pd", "Pd", "Pd", "Pd", "Pd", "Pd", "Zn", "Zn", "Zn", "Zn", "Zn", "Zn", "Pd", "Pd", "Pd", "Pd", "Pd", "Pd"], "cartesian_positions_angstrom": [[-0.158, 8.75, -17.116], [1.512, 6.385, -17.116], [3.194, 4.009, -17.12], [0.671, 2.226, -17.118], [-1.006, 4.6, -17.115], [-2.684, 6.968, -17.114], [1.096, 4.306, -15.449], [0.254, 0.142, -15.439], [2.774, 1.931, -15.466], [-1.428, 2.521, -15.46], [-0.588, 6.672, -15.439], [-3.103, 4.9, -15.425], [-2.681, 6.987, -13.964], [-0.999, 4.589, -13.967], [3.191, 4.006, -13.973], [1.512, 6.375, -13.97], [0.674, 2.227, -13.989], [-0.177, 8.747, -13.966], [-1.257, 8.422, -10.621], [2.52, 3.154, -10.62], [2.521, 6.715, -10.622], [-0.005, 6.719, -10.624], [0.003, 10.27, -10.627], [-0.004, 3.15, -10.626], [-2.513, 6.703, -10.624], [1.258, 1.31, -10.628], [1.267, 8.425, -10.63], [3.773, 4.849, -10.617], [1.261, 4.871, -10.634], [-1.254, 4.859, -10.624], [-1.26, 8.931, -9.376], [2.516, 2.648, -9.376], [2.519, 6.203, -9.379], [-1.257, 1.804, -9.375], [1.258, 5.367, -9.385], [0.001, 9.767, -9.381], [-3.775, 5.368, -9.384], [0.001, 2.646, -9.38], [0.002, 6.208, -9.383], [1.259, 1.808, -9.38], [-2.513, 6.201, -9.378], [-1.252, 5.366, -9.38], [-2.517, 3.574, -8.181], [2.516, 3.576, -8.177], [0.002, 3.574, -8.182], [-1.258, 7.997, -8.179], [0.002, 0.014, -8.178], [3.777, 4.435, -8.175], [-2.517, 7.133, -8.18], [-3.775, 8.0, -8.183], [0.001, 7.135, -8.183], [1.259, 8.0, -8.184], [1.259, 4.44, -8.183], [-1.257, 4.436, -8.18], [-0.001, 9.789, -6.923], [-1.259, 8.901, -6.924], [2.52, 2.668, -6.924], [1.259, 1.782, -6.927], [0.001, 2.672, -6.924], [2.517, 6.23, -6.924], [1.258, 5.342, -6.924], [0.001, 6.234, -6.926], [-3.777, 5.34, -6.925], [-2.517, 6.228, -6.924], [-1.258, 1.784, -6.923], [-1.256, 5.342, -6.924], [0.002, 3.56, -5.665], [-3.775, 8.015, -5.667], [2.517, 3.559, -5.668], [0.001, 10.684, -5.668], [-2.518, 7.12, -5.666], [0.001, 7.122, -5.666], [-2.516, 3.559, -5.665], [3.775, 4.451, -5.667], [-1.258, 4.45, -5.666], [1.261, 4.452, -5.666], [1.262, 8.012, -5.666], [-1.259, 8.01, -5.667], [1.258, 1.781, -4.405], [2.52, 6.23, -4.405], [-1.257, 8.9, -4.407], [2.519, 2.671, -4.407], [0.002, 6.233, -4.407], [1.259, 5.34, -4.406], [0.001, 9.794, -4.408], [-1.257, 5.341, -4.406], [-0.0, 2.672, -4.405], [-3.778, 5.339, -4.406], [-2.518, 6.23, -4.406], [-1.257, 1.778, -4.407], [-2.518, 7.121, -3.147], [1.259, 8.011, -3.147], [2.518, 3.561, -3.147], [-3.777, 8.011, -3.147], [0.0, 3.561, -3.147], [3.777, 4.451, -3.147], [0.0, 7.121, -3.147], [-1.259, 4.451, -3.147], [0.0, 0.0, -3.147], [-1.259, 8.011, -3.147], [-2.518, 3.561, -3.147], [1.259, 4.451, -3.147], [-1.259, 8.902, -1.888], [-2.518, 6.231, -1.888], [3.777, 5.341, -1.888], [2.518, 2.67, -1.888], [1.259, 5.341, -1.888], [0.0, 2.67, -1.888], [-3.777, 5.341, -1.888], [0.0, 6.231, -1.888], [1.259, 1.78, -1.888], [0.0, 9.792, -1.888], [-1.259, 5.341, -1.888], [2.518, 6.231, -1.888], [0.0, 0.0, -0.629], [-1.259, 8.011, -0.629], [0.0, 3.561, -0.629], [3.777, 4.451, -0.629], [-2.518, 3.561, -0.629], [1.259, 4.451, -0.629], [-2.518, 7.121, -0.629], [1.259, 8.011, -0.629], [2.518, 3.561, -0.629], [1.259, 0.89, -0.629], [0.0, 7.121, -0.629], [-1.259, 4.451, -0.629], [1.259, 1.78, 0.629], [0.0, 9.792, 0.629], [1.259, 5.341, 0.629], [0.0, 2.67, 0.629], [-1.259, 5.341, 0.629], [2.518, 6.231, 0.629], [-1.259, 8.902, 0.629], [-2.518, 6.231, 0.629], [-1.259, 1.78, 0.629], [2.518, 2.67, 0.629], [-3.777, 5.341, 0.629], [0.0, 6.231, 0.629], [2.518, 3.561, 1.888], [1.259, 0.89, 1.888], [-2.518, 3.561, 1.888], [1.259, 4.451, 1.888], [0.0, 7.121, 1.888], [-1.259, 4.451, 1.888], [0.0, 0.0, 1.888], [-1.259, 8.011, 1.888], [0.0, 3.561, 1.888], [3.777, 4.451, 1.888], [-2.518, 7.121, 1.888], [1.259, 8.011, 1.888], [-1.259, 1.78, 3.147], [2.518, 2.67, 3.147], [-1.259, 5.341, 3.147], [2.518, 6.231, 3.147], [-3.777, 5.341, 3.147], [0.0, 6.231, 3.147], [1.259, 1.78, 3.147], [0.0, 9.792, 3.147], [1.259, 5.341, 3.147], [0.0, 2.67, 3.147], [-1.259, 8.902, 3.147], [-2.518, 6.231, 3.147], [-1.259, 4.451, 4.406], [-2.518, 3.561, 4.405], [0.0, 3.562, 4.404], [-0.0, 0.0, 4.405], [1.258, 8.011, 4.406], [-0.001, 7.12, 4.406], [-3.776, 8.01, 4.406], [3.777, 4.451, 4.406], [-1.259, 8.011, 4.407], [-2.518, 7.119, 4.407], [1.261, 4.45, 4.405], [2.518, 3.56, 4.406], [2.518, 6.23, 5.663], [-0.0, 2.671, 5.663], [1.258, 5.34, 5.665], [-2.518, 6.229, 5.666], [-1.259, 1.78, 5.664], [-1.258, 5.341, 5.666], [0.001, 9.792, 5.664], [-0.0, 6.232, 5.667], [1.258, 1.78, 5.665], [2.518, 2.67, 5.665], [-1.258, 8.901, 5.667], [-3.777, 5.339, 5.666], [0.0, 3.56, 6.922], [-1.261, 8.008, 6.925], [-1.259, 4.447, 6.923], [0.002, 10.683, 6.921], [1.26, 4.448, 6.925], [-2.519, 7.12, 6.922], [1.259, 8.01, 6.927], [-3.775, 8.01, 6.924], [-2.519, 3.56, 6.921], [2.518, 3.561, 6.922], [3.778, 4.448, 6.922], [-0.0, 7.122, 6.923], [0.004, 2.657, 8.177], [-1.263, 5.353, 8.184], [2.519, 2.656, 8.177], [2.518, 6.217, 8.178], [1.261, 1.793, 8.184], [-1.257, 8.914, 8.184], [0.0, 9.781, 8.177], [1.257, 5.352, 8.188], [-0.002, 6.217, 8.178], [-1.256, 1.794, 8.181], [-3.778, 5.354, 8.187], [-2.52, 6.218, 8.179], [-1.259, 4.418, 9.384], [1.26, 4.422, 9.394], [0.001, 3.584, 9.373], [-1.26, 7.981, 9.384], [-2.519, 3.581, 9.378], [0.003, 0.024, 9.374], [-3.774, 7.982, 9.385], [-0.001, 7.142, 9.376], [2.519, 3.582, 9.375], [3.778, 4.418, 9.382], [-2.518, 7.144, 9.373], [1.258, 7.981, 9.389], [1.265, 4.904, 10.652], [1.264, 1.342, 10.642], [-1.257, 4.894, 10.644], [-1.262, 8.462, 10.642], [0.002, 10.179, 10.607], [0.0, 3.054, 10.605], [-0.005, 6.607, 10.607], [1.267, 8.466, 10.645], [-2.524, 6.611, 10.603], [2.51, 6.608, 10.61], [2.52, 3.045, 10.605], [3.778, 4.888, 10.643], [2.898, 4.264, 13.744], [1.216, 6.64, 13.753], [-2.97, 7.242, 13.747], [-0.471, 9.017, 13.75], [-1.297, 4.873, 13.736], [0.391, 2.487, 13.731], [0.796, 4.56, 15.205], [-0.038, 0.416, 15.208], [-0.878, 6.94, 15.225], [-3.396, 5.161, 15.2], [-1.709, 2.789, 15.193], [2.476, 2.192, 15.225], [0.374, 2.492, 16.882], [-1.302, 4.86, 16.879], [-2.98, 7.231, 16.885], [-0.448, 9.023, 16.88], [1.231, 6.646, 16.875], [2.901, 4.282, 16.878], [2.483, 2.197, 18.432], [-0.873, 6.943, 18.434], [0.802, 4.572, 18.435], [-0.039, 0.415, 18.446], [-3.394, 5.16, 18.45], [-1.717, 2.79, 18.45], [2.896, 4.271, 20.056], [-0.459, 9.018, 20.057], [1.218, 6.643, 20.061], [0.388, 2.495, 20.054], [-2.97, 7.242, 20.055], [-1.291, 4.871, 20.059], [2.481, 2.197, 21.663], [-0.876, 6.944, 21.672], [0.803, 4.569, 21.669], [-0.036, 0.418, 21.663], [-3.392, 5.164, 21.666], [-1.713, 2.79, 21.664]]}}, {"contact_face": "(101)", "contact_strains_percent": [7.0, -1.3], "area_angstrom2": 26.9, "formula": "C90F12Pd14Zn14", "electron_barrier_eV": 0.97, "hole_barrier_eV": 4.33, "interface_energy_J_per_m2": -3.38, "k_mesh": [6, 4, 1], "largest_force_eV_per_angstrom": 0.116, "relaxation_settled": true, "thickest_mixed_layer_angstrom": 0.0, "contact_atoms": 28, "contact_atoms_over_3.6_angstrom_from_the_semiconductors": 28, "structure_from_the_learned_potential": {"lattice_angstrom": [[2.518, 3.561, 0.0], [-5.035, 3.561, 0.0], [1.201, -3.402, 37.989]], "species": ["Zn", "Zn", "Pd", "Pd", "Pd", "Pd", "Zn", "Zn", "F", "F", "F", "F", "F", "F", "C", "C", "C", "C", "C", "C", "C", "C", "C", "C", "C", "C", "C", "C", "C", "C", "C", "C", "C", "C", "C", "C", "C", "C", "C", "C", "C", "C", "C", "C", "C", "C", "C", "C", "C", "C", "C", "C", "C", "C", "C", "C", "C", "C", "C", "C", "C", "C", "C", "C", "C", "C", "C", "C", "C", "C", "C", "C", "C", "C", "C", "C", "C", "C", "C", "C", "C", "C", "C", "C", "C", "C", "C", "C", "C", "C", "C", "C", "C", "C", "C", "C", "C", "C", "C", "C", "C", "C", "C", "C", "F", "F", "F", "F", "F", "F", "Zn", "Zn", "Pd", "Pd", "Pd", "Pd", "Zn", "Zn", "Zn", "Zn", "Pd", "Pd", "Zn", "Zn", "Pd", "Pd", "Zn", "Zn", "Pd", "Pd"], "cartesian_positions_angstrom": [[0.362, 4.139, -14.188], [-2.155, 5.919, -14.184], [-2.164, 3.249, -14.162], [0.37, 1.466, -14.161], [1.624, 3.254, -12.175], [-0.901, 5.019, -12.175], [-0.899, 2.356, -12.006], [-3.415, 4.136, -11.959], [-3.79, 4.923, -9.398], [-1.263, 4.922, -9.394], [-1.27, 1.362, -9.386], [-0.006, 3.067, -9.366], [-2.524, 6.625, -9.37], [-2.523, 3.074, -9.375], [-1.268, 4.421, -8.124], [-3.786, 4.422, -8.127], [1.247, 4.42, -8.12], [-0.01, 3.589, -8.113], [-0.01, 0.031, -8.113], [-2.528, 3.59, -8.116], [-1.265, 1.796, -6.926], [-1.267, 5.353, -6.924], [-0.006, 2.656, -6.921], [-2.525, 6.216, -6.922], [1.252, 1.792, -6.927], [-2.527, 2.654, -6.925], [-0.004, 3.562, -5.663], [-1.263, 0.893, -5.665], [-1.263, 4.45, -5.665], [-2.518, 3.558, -5.668], [-0.006, 0.002, -5.668], [-3.778, 4.446, -5.666], [0.001, 2.67, -4.406], [-2.516, 2.672, -4.407], [-2.52, 6.231, -4.41], [-1.258, 1.781, -4.404], [-1.258, 5.343, -4.409], [1.258, 1.778, -4.406], [-2.518, 3.561, -3.147], [-1.259, 4.451, -3.147], [-2.518, 7.121, -3.147], [-3.777, 4.451, -3.147], [0.0, 3.561, -3.147], [-1.259, 0.89, -3.147], [-1.259, 5.341, -1.888], [-2.518, 2.67, -1.888], [-3.777, 5.341, -1.888], [-2.518, 6.231, -1.888], [-1.259, 1.78, -1.888], [0.0, 2.67, -1.888], [-2.518, 3.561, -0.629], [-1.259, 4.451, -0.629], [-2.518, 7.121, -0.629], [-3.777, 4.451, -0.629], [0.0, 3.561, -0.629], [1.259, 4.451, -0.629], [-1.259, 5.341, 0.629], [-2.518, 2.67, 0.629], [-3.777, 5.341, 0.629], [-2.518, 6.231, 0.629], [-1.259, 1.78, 0.629], [0.0, 2.67, 0.629], [-2.518, 3.561, 1.888], [-1.259, 4.451, 1.888], [-2.518, 7.121, 1.888], [-3.777, 4.451, 1.888], [0.0, 3.561, 1.888], [1.259, 4.451, 1.888], [-1.259, 5.341, 3.147], [-2.518, 2.67, 3.147], [-3.777, 5.341, 3.147], [-2.518, 6.231, 3.147], [-1.259, 1.78, 3.147], [0.0, 2.67, 3.147], [1.258, 4.448, 4.403], [-0.0, 3.564, 4.402], [-1.259, 4.449, 4.405], [-3.779, 4.449, 4.405], [-5.037, 3.562, 4.403], [-2.519, 3.564, 4.402], [0.0, 2.674, 5.658], [-1.258, 5.347, 5.658], [-1.257, 1.783, 5.658], [-2.519, 6.232, 5.66], [1.258, 1.784, 5.659], [-2.516, 2.672, 5.659], [-0.003, 3.567, 6.914], [-1.26, 4.46, 6.915], [2.516, 3.565, 6.913], [-3.777, 4.453, 6.916], [1.258, 4.455, 6.916], [-2.515, 3.567, 6.914], [-2.517, 2.661, 8.175], [1.261, 1.799, 8.175], [-1.26, 5.361, 8.176], [-2.518, 6.226, 8.176], [-1.257, 1.801, 8.172], [0.002, 2.662, 8.176], [-0.0, 0.036, 9.379], [-2.516, 3.592, 9.378], [1.258, 4.427, 9.361], [-3.774, 4.426, 9.368], [-1.259, 4.425, 9.366], [0.001, 3.598, 9.371], [-1.258, 1.389, 10.613], [-1.252, 4.958, 10.616], [-2.527, 6.656, 10.657], [-3.778, 4.946, 10.626], [-2.508, 3.099, 10.652], [0.0, 3.096, 10.636], [0.312, 4.304, 13.176], [-2.209, 6.094, 13.226], [-2.212, 3.421, 13.388], [0.312, 1.634, 13.404], [-0.95, 5.188, 15.383], [1.557, 3.416, 15.388], [-0.959, 2.525, 15.404], [-3.468, 4.299, 15.411], [0.305, 4.303, 17.494], [-2.211, 6.082, 17.486], [-2.212, 3.411, 17.5], [0.305, 1.632, 17.497], [-0.952, 2.521, 19.605], [-3.47, 4.302, 19.605], [-0.955, 5.193, 19.607], [1.567, 3.41, 19.606], [0.306, 4.3, 21.719], [-2.212, 6.08, 21.727], [-2.212, 3.409, 21.712], [0.305, 1.628, 21.711]]}, "structure_relaxed_in_r2scan": {"lattice_angstrom": [[2.518, 3.561, 0.0], [-5.035, 3.561, 0.0], [1.189, -3.39, 39.058]], "species": ["Zn", "Zn", "Pd", "Pd", "Pd", "Pd", "Zn", "Zn", "F", "F", "F", "F", "F", "F", "C", "C", "C", "C", "C", "C", "C", "C", "C", "C", "C", "C", "C", "C", "C", "C", "C", "C", "C", "C", "C", "C", "C", "C", "C", "C", "C", "C", "C", "C", "C", "C", "C", "C", "C", "C", "C", "C", "C", "C", "C", "C", "C", "C", "C", "C", "C", "C", "C", "C", "C", "C", "C", "C", "C", "C", "C", "C", "C", "C", "C", "C", "C", "C", "C", "C", "C", "C", "C", "C", "C", "C", "C", "C", "C", "C", "C", "C", "C", "C", "C", "C", "C", "C", "C", "C", "C", "C", "C", "C", "F", "F", "F", "F", "F", "F", "Zn", "Zn", "Pd", "Pd", "Pd", "Pd", "Zn", "Zn", "Zn", "Zn", "Pd", "Pd", "Zn", "Zn", "Pd", "Pd", "Zn", "Zn", "Pd", "Pd"], "cartesian_positions_angstrom": [[0.379, 4.134, -14.836], [-2.139, 5.914, -14.836], [-2.139, 3.244, -14.798], [0.379, 1.463, -14.798], [1.637, 3.242, -12.806], [-0.881, 5.025, -12.806], [-0.88, 2.354, -12.633], [-3.398, 4.133, -12.627], [-3.774, 4.921, -9.363], [-1.261, 4.917, -9.368], [-1.259, 1.362, -9.364], [-0.002, 3.075, -9.357], [-2.514, 6.636, -9.356], [-2.517, 3.077, -9.359], [-1.259, 4.422, -8.119], [-3.776, 4.421, -8.116], [1.259, 4.422, -8.117], [0.0, 3.586, -8.116], [0.0, 0.026, -8.115], [-2.518, 3.585, -8.117], [-1.258, 1.793, -6.92], [-1.258, 5.355, -6.921], [0.001, 2.657, -6.919], [-2.518, 6.218, -6.919], [1.26, 1.793, -6.92], [-2.517, 2.658, -6.918], [-0.003, 3.56, -5.662], [-1.261, 0.888, -5.663], [-1.261, 4.45, -5.663], [-2.52, 3.562, -5.661], [-0.001, 0.0, -5.663], [-3.779, 4.45, -5.662], [-0.002, 2.67, -4.404], [-2.52, 2.671, -4.405], [-2.519, 6.232, -4.405], [-1.261, 1.779, -4.406], [-1.26, 5.34, -4.405], [1.258, 1.78, -4.405], [-2.518, 3.561, -3.147], [-1.259, 4.451, -3.147], [-2.518, 7.121, -3.147], [-3.777, 4.451, -3.147], [0.0, 3.561, -3.147], [-1.259, 0.89, -3.147], [-1.259, 5.341, -1.888], [-2.518, 2.67, -1.888], [-3.777, 5.341, -1.888], [-2.518, 6.231, -1.888], [-1.259, 1.78, -1.888], [0.0, 2.67, -1.888], [-2.518, 3.561, -0.629], [-1.259, 4.451, -0.629], [-2.518, 7.121, -0.629], [-3.777, 4.451, -0.629], [0.0, 3.561, -0.629], [1.259, 4.451, -0.629], [-1.259, 5.341, 0.629], [-2.518, 2.67, 0.629], [-3.777, 5.341, 0.629], [-2.518, 6.231, 0.629], [-1.259, 1.78, 0.629], [0.0, 2.67, 0.629], [-2.518, 3.561, 1.888], [-1.259, 4.451, 1.888], [-2.518, 7.121, 1.888], [-3.777, 4.451, 1.888], [0.0, 3.561, 1.888], [1.259, 4.451, 1.888], [-1.259, 5.341, 3.147], [-2.518, 2.67, 3.147], [-3.777, 5.341, 3.147], [-2.518, 6.231, 3.147], [-1.259, 1.78, 3.147], [0.0, 2.67, 3.147], [1.259, 4.452, 4.405], [0.001, 3.56, 4.404], [-1.259, 4.45, 4.403], [-3.777, 4.451, 4.404], [-5.036, 3.559, 4.405], [-2.518, 3.559, 4.405], [0.002, 2.672, 5.663], [-1.258, 5.338, 5.662], [-1.257, 1.78, 5.663], [-2.517, 6.23, 5.662], [1.259, 1.778, 5.663], [-2.517, 2.67, 5.663], [0.001, 3.561, 6.921], [-1.259, 4.448, 6.919], [2.518, 3.56, 6.92], [-3.777, 4.45, 6.921], [1.259, 4.45, 6.919], [-2.518, 3.559, 6.921], [-2.518, 2.656, 8.179], [1.259, 1.793, 8.178], [-1.26, 5.352, 8.176], [-2.517, 6.218, 8.177], [-1.259, 1.792, 8.178], [-0.0, 2.656, 8.177], [-0.0, 0.026, 9.371], [-2.518, 3.589, 9.373], [1.259, 4.422, 9.374], [-3.778, 4.423, 9.374], [-1.259, 4.422, 9.373], [0.0, 3.586, 9.373], [-1.258, 1.369, 10.619], [-1.26, 4.928, 10.618], [-2.521, 6.635, 10.614], [-3.779, 4.93, 10.617], [-2.514, 3.085, 10.62], [-0.001, 3.076, 10.616], [0.316, 4.314, 13.696], [-2.204, 6.096, 13.702], [-2.202, 3.423, 13.86], [0.315, 1.646, 13.862], [-0.945, 5.202, 15.847], [1.572, 3.422, 15.849], [-0.946, 2.532, 15.884], [-3.463, 4.311, 15.884], [0.311, 4.308, 17.931], [-2.207, 6.088, 17.93], [-2.207, 3.418, 17.968], [0.311, 1.638, 17.968], [-0.949, 2.526, 20.048], [-3.467, 4.306, 20.048], [-0.95, 5.197, 20.047], [1.569, 3.416, 20.048], [0.309, 4.305, 22.167], [-2.209, 6.086, 22.168], [-2.209, 3.415, 22.13], [0.309, 1.635, 22.131]]}}, {"contact_face": "(001)", "contact_strains_percent": [7.0, 0.8], "area_angstrom2": 53.8, "formula": "C180F24Pd24Zn30", "electron_barrier_eV": 0.25, "hole_barrier_eV": 5.04, "interface_energy_J_per_m2": -3.06, "k_mesh": [6, 2, 1], "largest_force_eV_per_angstrom": 0.119, "relaxation_settled": true, "thickest_mixed_layer_angstrom": 0.0, "contact_atoms": 54, "contact_atoms_over_3.6_angstrom_from_the_semiconductors": 54, "structure_from_the_learned_potential": {"lattice_angstrom": [[2.518, 3.561, 0.0], [-10.071, 7.121, 0.0], [-0.955, 0.647, 36.779]], "species": ["Zn", "Zn", "Zn", "Zn", "Zn", "Zn", "Pd", "Pd", "Pd", "Pd", "Pd", "Pd", "Zn", "Zn", "Zn", "Zn", "Zn", "Zn", "F", "F", "F", "F", "F", "F", "F", "F", "F", "F", "F", "F", "C", "C", "C", "C", "C", "C", "C", "C", "C", "C", "C", "C", "C", "C", "C", "C", "C", "C", "C", "C", "C", "C", "C", "C", "C", "C", "C", "C", "C", "C", "C", "C", "C", "C", "C", "C", "C", "C", "C", "C", "C", "C", "C", "C", "C", "C", "C", "C", "C", "C", "C", "C", "C", "C", "C", "C", "C", "C", "C", "C", "C", "C", "C", "C", "C", "C", "C", "C", "C", "C", "C", "C", "C", "C", "C", "C", "C", "C", "C", "C", "C", "C", "C", "C", "C", "C", "C", "C", "C", "C", "C", "C", "C", "C", "C", "C", "C", "C", "C", "C", "C", "C", "C", "C", "C", "C", "C", "C", "C", "C", "C", "C", "C", "C", "C", "C", "C", "C", "C", "C", "C", "C", "C", "C", "C", "C", "C", "C", "C", "C", "C", "C", "C", "C", "C", "C", "C", "C", "C", "C", "C", "C", "C", "C", "C", "C", "C", "C", "C", "C", "C", "C", "C", "C", "C", "C", "C", "C", "C", "C", "C", "C", "C", "C", "C", "C", "C", "C", "C", "C", "C", "C", "C", "C", "C", "C", "C", "C", "C", "C", "F", "F", "F", "F", "F", "F", "F", "F", "F", "F", "F", "F", "Zn", "Zn", "Zn", "Zn", "Zn", "Zn", "Pd", "Pd", "Pd", "Pd", "Pd", "Pd", "Zn", "Zn", "Zn", "Zn", "Zn", "Zn", "Pd", "Pd", "Pd", "Pd", "Pd", "Pd", "Zn", "Zn", "Zn", "Zn", "Zn", "Zn", "Pd", "Pd", "Pd", "Pd", "Pd", "Pd"], "cartesian_positions_angstrom": [[1.556, 2.524, -14.676], [-1.424, 1.921, -14.676], [-8.079, 6.676, -14.654], [-1.862, 4.868, -14.657], [-4.778, 4.276, -14.638], [-5.163, 7.26, -14.634], [0.298, 0.751, -13.115], [-0.157, 3.686, -13.114], [-6.826, 8.479, -13.06], [-3.129, 3.066, -13.056], [-6.419, 5.489, -13.03], [-3.522, 6.042, -13.026], [-1.401, 1.891, -11.663], [1.538, 2.55, -11.648], [-8.11, 6.729, -11.614], [-1.835, 4.8, -11.607], [-5.177, 7.292, -11.569], [-4.78, 4.247, -11.547], [-6.306, 8.461, -9.412], [-8.818, 8.46, -9.418], [-2.516, 6.629, -9.39], [-3.765, 4.922, -9.398], [-2.52, 3.086, -9.384], [-7.546, 10.174, -9.374], [0.006, 3.061, -9.369], [-6.297, 4.917, -9.414], [-1.257, 1.356, -9.388], [-5.028, 6.616, -9.376], [-1.238, 4.933, -9.384], [-7.55, 6.612, -9.376], [-8.816, 7.983, -8.126], [-6.299, 7.979, -8.124], [-5.034, 3.595, -8.118], [-3.777, 7.988, -8.131], [0.007, 3.587, -8.111], [-0.002, 0.028, -8.114], [-3.772, 4.419, -8.116], [-2.514, 3.587, -8.111], [-1.254, 4.411, -8.108], [1.262, 4.417, -8.111], [-5.035, 7.155, -8.11], [-7.559, 7.15, -8.108], [-5.032, 6.22, -6.924], [1.26, 1.796, -6.926], [-2.513, 2.654, -6.921], [-7.555, 9.777, -6.924], [-2.513, 6.219, -6.922], [-6.294, 8.916, -6.924], [-1.258, 1.799, -6.927], [-6.291, 5.36, -6.928], [0.002, 2.651, -6.924], [-3.774, 5.36, -6.924], [-1.255, 5.355, -6.925], [-7.555, 6.216, -6.916], [-3.773, 4.446, -5.67], [-2.518, 7.127, -5.663], [-5.033, 7.128, -5.664], [-2.519, 3.563, -5.669], [-3.775, 8.011, -5.667], [-10.068, 7.123, -5.664], [-6.295, 8.006, -5.663], [-8.81, 8.008, -5.665], [1.26, 4.447, -5.667], [-0.002, 3.562, -5.665], [-1.263, 4.451, -5.664], [-7.552, 7.125, -5.664], [-2.518, 2.67, -4.416], [-5.034, 6.231, -4.412], [-3.776, 5.344, -4.413], [-7.553, 6.23, -4.407], [-2.514, 6.231, -4.406], [-6.291, 8.904, -4.41], [-1.258, 1.784, -4.408], [-1.258, 5.344, -4.406], [1.262, 1.781, -4.408], [-6.294, 5.345, -4.406], [0.004, 2.665, -4.405], [-7.552, 9.789, -4.407], [-7.553, 7.121, -3.147], [-6.294, 8.011, -3.147], [-2.518, 7.121, -3.147], [-3.777, 4.451, -3.147], [-5.036, 7.121, -3.147], [-3.777, 8.011, -3.147], [-2.518, 3.561, -3.147], [-1.259, 4.451, -3.147], [-7.553, 10.682, -3.147], [-8.812, 8.011, -3.147], [0.0, 3.561, -3.147], [-1.259, 0.89, -3.147], [-6.294, 8.902, -1.888], [-7.553, 6.231, -1.888], [-3.777, 5.341, -1.888], [-2.518, 6.231, -1.888], [-6.294, 5.341, -1.888], [-5.036, 6.231, -1.888], [-1.259, 5.341, -1.888], [-2.518, 2.67, -1.888], [-8.812, 8.902, -1.888], [-7.553, 9.792, -1.888], [-1.259, 1.78, -1.888], [0.0, 2.67, -1.888], [-7.553, 7.121, -0.629], [-6.294, 8.011, -0.629], [-2.518, 7.121, -0.629], [-3.777, 4.451, -0.629], [-5.036, 7.121, -0.629], [-3.777, 8.011, -0.629], [-2.518, 3.561, -0.629], [-1.259, 4.451, -0.629], [-7.553, 10.682, -0.629], [-8.812, 8.011, -0.629], [0.0, 3.561, -0.629], [1.259, 4.451, -0.629], [-6.294, 8.902, 0.629], [-7.553, 6.231, 0.629], [-3.777, 5.341, 0.629], [-2.518, 6.231, 0.629], [-6.294, 5.341, 0.629], [-5.036, 6.231, 0.629], [-1.259, 5.341, 0.629], [-2.518, 2.67, 0.629], [-8.812, 8.902, 0.629], [-7.553, 9.792, 0.629], [-1.259, 1.78, 0.629], [0.0, 2.67, 0.629], [-7.553, 7.121, 1.888], [-6.294, 8.011, 1.888], [-2.518, 7.121, 1.888], [-3.777, 4.451, 1.888], [-5.036, 7.121, 1.888], [-3.777, 8.011, 1.888], [-2.518, 3.561, 1.888], [-1.259, 4.451, 1.888], [-7.553, 10.682, 1.888], [-8.812, 8.011, 1.888], [0.0, 3.561, 1.888], [1.259, 4.451, 1.888], [-6.294, 8.902, 3.147], [-7.553, 6.231, 3.147], [-3.777, 5.341, 3.147], [-2.518, 6.231, 3.147], [-6.294, 5.341, 3.147], [-5.036, 6.231, 3.147], [-1.259, 5.341, 3.147], [-2.518, 2.67, 3.147], [-8.812, 8.902, 3.147], [-7.553, 9.792, 3.147], [-1.259, 1.78, 3.147], [0.0, 2.67, 3.147], [-7.55, 7.128, 4.409], [-8.815, 8.007, 4.41], [1.252, 4.447, 4.406], [-3.773, 4.449, 4.407], [-5.032, 3.565, 4.406], [-6.288, 8.01, 4.405], [-1.264, 4.448, 4.404], [-5.03, 7.126, 4.406], [-10.076, 7.124, 4.407], [-3.772, 8.011, 4.404], [-0.007, 3.561, 4.405], [-2.518, 3.558, 4.406], [-6.291, 5.34, 5.664], [0.0, 2.666, 5.661], [-7.548, 6.231, 5.662], [-6.288, 8.904, 5.669], [1.265, 1.788, 5.662], [-2.518, 6.229, 5.662], [-5.029, 6.232, 5.664], [-3.774, 5.342, 5.662], [-1.26, 1.782, 5.66], [-7.548, 9.793, 5.668], [-2.518, 2.667, 5.665], [-1.26, 5.345, 5.655], [-6.292, 4.455, 6.924], [-6.295, 8.008, 6.924], [-0.007, 3.561, 6.918], [-3.778, 4.452, 6.918], [-5.032, 7.128, 6.92], [2.514, 3.568, 6.921], [-8.812, 8.012, 6.918], [-2.521, 3.56, 6.921], [-5.038, 3.562, 6.92], [-1.265, 4.451, 6.907], [-7.551, 7.123, 6.919], [1.254, 4.451, 6.915], [-6.288, 5.358, 8.18], [-6.294, 8.919, 8.178], [1.266, 1.799, 8.184], [0.003, 2.655, 8.181], [-3.776, 5.359, 8.176], [-5.033, 6.223, 8.185], [-1.258, 1.797, 8.175], [-7.55, 6.216, 8.18], [-2.518, 2.654, 8.182], [-2.512, 6.215, 8.184], [-1.257, 5.352, 8.164], [-7.547, 9.784, 8.181], [-6.297, 7.984, 9.363], [-3.77, 7.989, 9.368], [-3.779, 4.43, 9.366], [-8.809, 7.982, 9.37], [-0.002, 3.595, 9.369], [1.257, 4.423, 9.366], [-1.262, 4.426, 9.358], [-2.522, 3.597, 9.37], [-7.553, 7.15, 9.38], [-5.032, 7.165, 9.377], [0.001, 0.036, 9.377], [-5.035, 3.594, 9.382], [-6.295, 8.53, 10.627], [-3.784, 4.974, 10.624], [-6.291, 4.971, 10.632], [-1.274, 4.964, 10.621], [-1.266, 1.392, 10.63], [-8.806, 8.511, 10.633], [-0.024, 3.091, 10.659], [-7.545, 6.676, 10.677], [-7.567, 10.225, 10.67], [-2.528, 3.106, 10.668], [-5.016, 6.693, 10.672], [-2.499, 6.683, 10.681], [-9.057, 7.349, 12.788], [-6.139, 7.866, 12.813], [0.59, 3.247, 12.846], [-5.722, 4.876, 12.856], [-2.785, 5.495, 12.891], [-2.361, 2.596, 12.909], [-7.797, 9.12, 14.268], [-7.416, 6.113, 14.275], [-0.632, 1.418, 14.299], [-4.488, 6.687, 14.308], [-1.086, 4.361, 14.359], [-4.06, 3.734, 14.364], [-6.154, 7.905, 15.879], [-9.056, 7.328, 15.883], [0.618, 3.178, 15.9], [-5.754, 4.93, 15.901], [-2.335, 2.565, 15.92], [-2.798, 5.52, 15.922], [-7.8, 9.103, 17.456], [-7.407, 6.128, 17.451], [-1.089, 4.344, 17.464], [-0.653, 1.388, 17.465], [-4.483, 6.711, 17.45], [-4.053, 3.739, 17.455], [-9.056, 7.322, 19.021], [-6.136, 7.905, 19.011], [-2.358, 2.565, 19.011], [0.597, 3.17, 19.019], [-5.734, 4.928, 19.002], [-2.797, 5.52, 19.004], [-7.789, 9.1, 20.573], [-7.384, 6.121, 20.572], [-1.11, 4.346, 20.559], [-0.665, 1.39, 20.568], [-4.474, 6.707, 20.566], [-4.065, 3.741, 20.558]]}, "structure_relaxed_in_r2scan": {"lattice_angstrom": [[2.518, 3.561, 0.0], [-10.071, 7.121, 0.0], [-0.971, 0.69, 38.446]], "species": ["Zn", "Zn", "Zn", "Zn", "Zn", "Zn", "Pd", "Pd", "Pd", "Pd", "Pd", "Pd", "Zn", "Zn", "Zn", "Zn", "Zn", "Zn", "F", "F", "F", "F", "F", "F", "F", "F", "F", "F", "F", "F", "C", "C", "C", "C", "C", "C", "C", "C", "C", "C", "C", "C", "C", "C", "C", "C", "C", "C", "C", "C", "C", "C", "C", "C", "C", "C", "C", "C", "C", "C", "C", "C", "C", "C", "C", "C", "C", "C", "C", "C", "C", "C", "C", "C", "C", "C", "C", "C", "C", "C", "C", "C", "C", "C", "C", "C", "C", "C", "C", "C", "C", "C", "C", "C", "C", "C", "C", "C", "C", "C", "C", "C", "C", "C", "C", "C", "C", "C", "C", "C", "C", "C", "C", "C", "C", "C", "C", "C", "C", "C", "C", "C", "C", "C", "C", "C", "C", "C", "C", "C", "C", "C", "C", "C", "C", "C", "C", "C", "C", "C", "C", "C", "C", "C", "C", "C", "C", "C", "C", "C", "C", "C", "C", "C", "C", "C", "C", "C", "C", "C", "C", "C", "C", "C", "C", "C", "C", "C", "C", "C", "C", "C", "C", "C", "C", "C", "C", "C", "C", "C", "C", "C", "C", "C", "C", "C", "C", "C", "C", "C", "C", "C", "C", "C", "C", "C", "C", "C", "C", "C", "C", "C", "C", "C", "C", "C", "C", "C", "C", "C", "F", "F", "F", "F", "F", "F", "F", "F", "F", "F", "F", "F", "Zn", "Zn", "Zn", "Zn", "Zn", "Zn", "Pd", "Pd", "Pd", "Pd", "Pd", "Pd", "Zn", "Zn", "Zn", "Zn", "Zn", "Zn", "Pd", "Pd", "Pd", "Pd", "Pd", "Pd", "Zn", "Zn", "Zn", "Zn", "Zn", "Zn", "Pd", "Pd", "Pd", "Pd", "Pd", "Pd"], "cartesian_positions_angstrom": [[1.517, 2.502, -15.643], [-1.422, 1.904, -15.641], [-8.135, 6.656, -15.643], [-1.844, 4.867, -15.639], [-4.781, 4.273, -15.64], [-5.198, 7.244, -15.642], [0.258, 0.72, -14.013], [-0.163, 3.684, -14.015], [-6.877, 8.433, -14.017], [-3.102, 3.088, -14.016], [-6.458, 5.463, -14.013], [-3.522, 6.056, -14.01], [-1.423, 1.904, -12.588], [1.518, 2.5, -12.588], [-8.135, 6.652, -12.59], [-1.843, 4.869, -12.588], [-5.201, 7.245, -12.587], [-4.78, 4.275, -12.587], [-6.296, 8.5, -9.362], [-8.81, 8.501, -9.358], [-2.517, 6.654, -9.375], [-3.775, 4.939, -9.36], [-2.52, 3.095, -9.376], [-7.552, 10.219, -9.376], [-0.002, 3.094, -9.374], [-6.292, 4.936, -9.364], [-1.258, 1.382, -9.357], [-5.035, 6.649, -9.373], [-1.254, 4.945, -9.357], [-7.555, 6.652, -9.371], [-8.812, 7.985, -8.118], [-6.294, 7.985, -8.119], [-5.034, 3.59, -8.124], [-3.775, 7.985, -8.12], [0.0, 3.589, -8.122], [0.0, 0.029, -8.123], [-3.775, 4.425, -8.118], [-2.517, 3.589, -8.123], [-1.258, 4.424, -8.118], [1.259, 4.424, -8.117], [-5.035, 7.15, -8.123], [-7.553, 7.151, -8.121], [-5.034, 6.219, -6.923], [1.259, 1.793, -6.919], [-2.517, 2.657, -6.923], [-7.553, 9.778, -6.923], [-2.516, 6.219, -6.924], [-6.294, 8.914, -6.921], [-1.258, 1.793, -6.92], [-6.294, 5.354, -6.921], [0.001, 2.657, -6.923], [-3.776, 5.354, -6.92], [-1.258, 5.353, -6.921], [-7.553, 6.218, -6.922], [-3.776, 4.45, -5.664], [-2.517, 7.122, -5.664], [-5.035, 7.123, -5.664], [-2.518, 3.562, -5.665], [-3.776, 8.011, -5.664], [-10.07, 7.122, -5.664], [-6.294, 8.011, -5.663], [-8.812, 8.01, -5.663], [1.259, 4.45, -5.663], [-0.0, 3.562, -5.664], [-1.259, 4.45, -5.664], [-7.553, 7.122, -5.664], [-2.518, 2.67, -4.407], [-5.034, 6.231, -4.406], [-3.776, 5.341, -4.406], [-7.553, 6.231, -4.406], [-2.517, 6.23, -4.406], [-6.294, 8.902, -4.406], [-1.258, 1.781, -4.406], [-1.258, 5.341, -4.406], [1.26, 1.781, -4.406], [-6.294, 5.342, -4.406], [0.001, 2.67, -4.406], [-7.553, 9.791, -4.406], [-7.553, 7.121, -3.147], [-6.294, 8.011, -3.147], [-2.518, 7.121, -3.147], [-3.777, 4.451, -3.147], [-5.036, 7.121, -3.147], [-3.777, 8.011, -3.147], [-2.518, 3.561, -3.147], [-1.259, 4.451, -3.147], [-7.553, 10.682, -3.147], [-8.812, 8.011, -3.147], [0.0, 3.561, -3.147], [-1.259, 0.89, -3.147], [-6.294, 8.902, -1.888], [-7.553, 6.231, -1.888], [-3.777, 5.341, -1.888], [-2.518, 6.231, -1.888], [-6.294, 5.341, -1.888], [-5.036, 6.231, -1.888], [-1.259, 5.341, -1.888], [-2.518, 2.67, -1.888], [-8.812, 8.902, -1.888], [-7.553, 9.792, -1.888], [-1.259, 1.78, -1.888], [0.0, 2.67, -1.888], [-7.553, 7.121, -0.629], [-6.294, 8.011, -0.629], [-2.518, 7.121, -0.629], [-3.777, 4.451, -0.629], [-5.036, 7.121, -0.629], [-3.777, 8.011, -0.629], [-2.518, 3.561, -0.629], [-1.259, 4.451, -0.629], [-7.553, 10.682, -0.629], [-8.812, 8.011, -0.629], [0.0, 3.561, -0.629], [1.259, 4.451, -0.629], [-6.294, 8.902, 0.629], [-7.553, 6.231, 0.629], [-3.777, 5.341, 0.629], [-2.518, 6.231, 0.629], [-6.294, 5.341, 0.629], [-5.036, 6.231, 0.629], [-1.259, 5.341, 0.629], [-2.518, 2.67, 0.629], [-8.812, 8.902, 0.629], [-7.553, 9.792, 0.629], [-1.259, 1.78, 0.629], [0.0, 2.67, 0.629], [-7.553, 7.121, 1.888], [-6.294, 8.011, 1.888], [-2.518, 7.121, 1.888], [-3.777, 4.451, 1.888], [-5.036, 7.121, 1.888], [-3.777, 8.011, 1.888], [-2.518, 3.561, 1.888], [-1.259, 4.451, 1.888], [-7.553, 10.682, 1.888], [-8.812, 8.011, 1.888], [0.0, 3.561, 1.888], [1.259, 4.451, 1.888], [-6.294, 8.902, 3.147], [-7.553, 6.231, 3.147], [-3.777, 5.341, 3.147], [-2.518, 6.231, 3.147], [-6.294, 5.341, 3.147], [-5.036, 6.231, 3.147], [-1.259, 5.341, 3.147], [-2.518, 2.67, 3.147], [-8.812, 8.902, 3.147], [-7.553, 9.792, 3.147], [-1.259, 1.78, 3.147], [0.0, 2.67, 3.147], [-7.554, 7.122, 4.406], [-8.812, 8.011, 4.406], [1.259, 4.451, 4.406], [-3.777, 4.451, 4.405], [-5.035, 3.561, 4.405], [-6.294, 8.01, 4.405], [-1.259, 4.45, 4.406], [-5.035, 7.122, 4.406], [-10.071, 7.122, 4.405], [-3.776, 8.011, 4.405], [0.0, 3.56, 4.406], [-2.518, 3.561, 4.406], [-6.294, 5.341, 5.663], [0.001, 2.669, 5.665], [-7.553, 6.231, 5.664], [-6.294, 8.902, 5.663], [1.26, 1.78, 5.664], [-2.517, 6.231, 5.663], [-5.034, 6.23, 5.664], [-3.775, 5.341, 5.663], [-1.258, 1.781, 5.665], [-7.552, 9.791, 5.663], [-2.517, 2.671, 5.665], [-1.258, 5.341, 5.664], [-6.293, 4.45, 6.92], [-6.294, 8.01, 6.921], [0.001, 3.561, 6.923], [-3.775, 4.45, 6.921], [-5.034, 7.122, 6.922], [2.518, 3.561, 6.921], [-8.811, 8.01, 6.922], [-2.517, 3.561, 6.923], [-5.034, 3.562, 6.92], [-1.258, 4.45, 6.922], [-7.552, 7.122, 6.923], [1.26, 4.45, 6.922], [-6.292, 5.353, 8.178], [-6.293, 8.914, 8.179], [1.26, 1.793, 8.18], [0.001, 2.658, 8.182], [-3.775, 5.354, 8.179], [-5.033, 6.219, 8.182], [-1.257, 1.792, 8.18], [-7.552, 6.217, 8.182], [-2.516, 2.657, 8.18], [-2.516, 6.219, 8.178], [-1.258, 5.353, 8.181], [-7.552, 9.779, 8.181], [-6.293, 7.983, 9.376], [-3.774, 7.985, 9.371], [-3.775, 4.423, 9.374], [-8.811, 7.984, 9.376], [0.001, 3.59, 9.38], [1.26, 4.423, 9.377], [-1.26, 4.423, 9.38], [-2.518, 3.588, 9.376], [-7.551, 7.149, 9.381], [-5.034, 7.151, 9.38], [0.001, 0.028, 9.378], [-5.035, 3.59, 9.373], [-6.293, 8.497, 10.622], [-3.78, 4.931, 10.622], [-6.292, 4.941, 10.616], [-1.262, 4.929, 10.63], [-1.255, 1.37, 10.624], [-8.812, 8.494, 10.624], [0.0, 3.087, 10.631], [-7.548, 6.654, 10.634], [-7.556, 10.209, 10.63], [-2.526, 3.079, 10.625], [-5.026, 6.657, 10.634], [-2.519, 6.646, 10.622], [-9.112, 7.351, 13.6], [-6.177, 7.938, 13.595], [0.55, 3.191, 13.602], [-5.749, 4.953, 13.597], [-2.815, 5.551, 13.605], [-2.394, 2.596, 13.604], [-7.847, 9.126, 15.021], [-7.43, 6.153, 14.992], [-0.714, 1.414, 15.017], [-4.499, 6.741, 15.001], [-1.133, 4.373, 15.014], [-4.076, 3.773, 15.021], [-6.168, 7.932, 16.628], [-9.1, 7.343, 16.63], [0.547, 3.192, 16.637], [-5.76, 4.963, 16.628], [-2.394, 2.594, 16.638], [-2.82, 5.556, 16.632], [-7.842, 9.124, 18.146], [-7.429, 6.153, 18.145], [-1.136, 4.375, 18.148], [-0.709, 1.41, 18.146], [-4.497, 6.743, 18.145], [-4.079, 3.777, 18.146], [-9.102, 7.345, 19.714], [-6.169, 7.933, 19.715], [-2.394, 2.594, 19.712], [0.548, 3.192, 19.713], [-5.755, 4.962, 19.715], [-2.819, 5.556, 19.713], [-7.846, 9.125, 21.278], [-7.428, 6.153, 21.281], [-1.136, 4.374, 21.279], [-0.713, 1.412, 21.278], [-4.494, 6.742, 21.282], [-4.074, 3.776, 21.28]]}}, {"contact_face": "(100)", "contact_strains_percent": [-1.7, -5.5], "area_angstrom2": 53.8, "formula": "C156F24Pd24Zn30", "electron_barrier_eV": 0.26, "hole_barrier_eV": 5.04, "interface_energy_J_per_m2": -3.16, "k_mesh": [4, 4, 1], "largest_force_eV_per_angstrom": 0.313, "relaxation_settled": true, "thickest_mixed_layer_angstrom": 0.0, "contact_atoms": 54, "contact_atoms_over_3.6_angstrom_from_the_semiconductors": 54, "structure_from_the_learned_potential": {"lattice_angstrom": [[0.0, 7.121, 0.0], [-7.553, -3.561, 0.0], [2.478, 1.197, 34.063]], "species": ["Zn", "Zn", "Zn", "Zn", "Zn", "Zn", "Pd", "Pd", "Pd", "Pd", "Pd", "Pd", "Zn", "Zn", "Zn", "Zn", "Zn", "Zn", "F", "F", "F", "F", "F", "F", "F", "F", "F", "F", "F", "F", "C", "C", "C", "C", "C", "C", "C", "C", "C", "C", "C", "C", "C", "C", "C", "C", "C", "C", "C", "C", "C", "C", "C", "C", "C", "C", "C", "C", "C", "C", "C", "C", "C", "C", "C", "C", "C", "C", "C", "C", "C", "C", "C", "C", "C", "C", "C", "C", "C", "C", "C", "C", "C", "C", "C", "C", "C", "C", "C", "C", "C", "C", "C", "C", "C", "C", "C", "C", "C", "C", "C", "C", "C", "C", "C", "C", "C", "C", "C", "C", "C", "C", "C", "C", "C", "C", "C", "C", "C", "C", "C", "C", "C", "C", "C", "C", "C", "C", "C", "C", "C", "C", "C", "C", "C", "C", "C", "C", "C", "C", "C", "C", "C", "C", "C", "C", "C", "C", "C", "C", "C", "C", "C", "C", "C", "C", "C", "C", "C", "C", "C", "C", "C", "C", "C", "C", "C", "C", "C", "C", "C", "C", "C", "C", "C", "C", "C", "C", "C", "C", "C", "C", "C", "C", "C", "C", "F", "F", "F", "F", "F", "F", "F", "F", "F", "F", "F", "F", "Zn", "Zn", "Zn", "Zn", "Zn", "Zn", "Pd", "Pd", "Pd", "Pd", "Pd", "Pd", "Zn", "Zn", "Zn", "Zn", "Zn", "Zn", "Pd", "Pd", "Pd", "Pd", "Pd", "Pd", "Zn", "Zn", "Zn", "Zn", "Zn", "Zn", "Pd", "Pd", "Pd", "Pd", "Pd", "Pd"], "cartesian_positions_angstrom": [[-1.775, 4.677, -14.625], [-6.802, 2.308, -14.624], [-4.279, 3.497, -14.624], [-3.028, 0.524, -14.622], [-5.539, -0.658, -14.624], [-0.511, 1.708, -14.622], [-7.438, 0.233, -13.082], [-6.167, -2.742, -13.072], [-1.148, -0.37, -13.057], [-4.906, 1.425, -13.054], [-3.653, -1.546, -13.051], [-2.403, 2.591, -13.05], [-5.558, -0.646, -11.653], [-6.807, 2.306, -11.652], [-0.498, 1.704, -11.648], [-1.764, 4.651, -11.624], [-4.287, 3.515, -11.602], [-3.027, 0.519, -11.583], [-2.523, 3.073, -9.39], [-7.567, -0.486, -9.383], [-5.039, -0.491, -9.379], [-2.518, -0.476, -9.38], [-5.03, 3.077, -9.387], [-0.02, 6.635, -9.38], [-1.256, 4.929, -9.377], [-6.299, 1.363, -9.378], [-3.785, 1.372, -9.381], [-1.257, 1.356, -9.377], [-3.786, 4.929, -9.381], [-6.297, -2.198, -9.384], [-2.526, 3.586, -8.121], [-5.036, 0.026, -8.105], [-3.78, 0.857, -8.11], [-6.295, 0.853, -8.106], [-2.522, 0.03, -8.107], [-7.556, 0.024, -8.113], [-1.264, 0.851, -8.1], [-3.784, 4.417, -8.113], [-1.266, 4.408, -8.103], [-7.558, -3.532, -8.108], [-5.043, 3.594, -8.111], [-6.301, -2.7, -8.111], [-3.781, 1.8, -6.923], [-2.525, 2.659, -6.925], [-1.268, 1.799, -6.919], [-5.038, 2.658, -6.922], [-6.296, 1.798, -6.922], [-2.525, -0.914, -6.92], [-7.56, -0.909, -6.917], [-5.036, -0.91, -6.917], [-7.56, 2.647, -6.92], [-1.264, 5.351, -6.92], [-3.78, -1.774, -6.917], [-6.298, -1.763, -6.919], [-7.554, -0.004, -5.658], [-7.557, 3.56, -5.664], [-2.525, 0.002, -5.661], [-5.041, 3.562, -5.657], [-6.301, 0.891, -5.66], [-2.518, 3.558, -5.658], [-1.26, 4.448, -5.655], [-3.779, 4.445, -5.652], [-5.044, 0.002, -5.66], [-3.785, 0.887, -5.665], [-1.262, 0.883, -5.664], [-6.302, -2.675, -5.662], [-1.263, 5.34, -4.398], [-5.035, 2.668, -4.399], [-7.558, -0.893, -4.399], [-2.517, 2.668, -4.399], [-6.295, 1.78, -4.403], [-3.78, -1.782, -4.398], [-2.522, -0.892, -4.402], [-3.776, 1.777, -4.406], [-1.262, 1.774, -4.406], [-5.04, -0.891, -4.404], [-6.298, -1.784, -4.405], [-7.556, 2.668, -4.406], [0.0, 0.0, -3.147], [-1.259, 4.451, -3.147], [0.0, 3.561, -3.147], [-1.259, 0.89, -3.147], [-5.036, 3.561, -3.147], [-6.294, 0.89, -3.147], [-5.036, 0.0, -3.147], [-6.294, -2.67, -3.147], [-2.518, 3.561, -3.147], [-3.777, 0.89, -3.147], [-2.518, 0.0, -3.147], [-3.777, 4.451, -3.147], [-6.294, -1.78, -1.888], [0.0, 6.231, -1.888], [-6.294, 1.78, -1.888], [0.0, 2.67, -1.888], [-3.777, -1.78, -1.888], [-5.036, 2.67, -1.888], [-3.777, 1.78, -1.888], [-5.036, -0.89, -1.888], [-1.259, 5.341, -1.888], [-2.518, 2.67, -1.888], [-1.259, 1.78, -1.888], [-2.518, -0.89, -1.888], [-5.036, 0.0, -0.629], [-6.294, -2.67, -0.629], [-5.036, 3.561, -0.629], [-6.294, 0.89, -0.629], [-2.518, 0.0, -0.629], [-3.777, 4.451, -0.629], [-2.518, 3.561, -0.629], [-3.777, 0.89, -0.629], [0.0, 0.0, -0.629], [-1.259, 4.451, -0.629], [0.0, 3.561, -0.629], [-1.259, 0.89, -0.629], [-3.777, 1.78, 0.629], [-5.036, -0.89, 0.629], [-3.777, -1.78, 0.629], [-5.036, 2.67, 0.629], [-1.259, 1.78, 0.629], [-2.518, -0.89, 0.629], [-1.259, 5.341, 0.629], [-2.518, 2.67, 0.629], [-6.294, -1.78, 0.629], [-7.553, 2.67, 0.629], [-6.294, 1.78, 0.629], [-7.553, -0.89, 0.629], [-2.518, 3.561, 1.888], [-3.777, 0.89, 1.888], [-2.518, 0.0, 1.888], [-3.777, 4.451, 1.888], [0.0, 3.561, 1.888], [-1.259, 0.89, 1.888], [0.0, 0.0, 1.888], [-1.259, 4.451, 1.888], [-5.036, 0.0, 1.888], [-6.294, -2.67, 1.888], [-5.036, 3.561, 1.888], [-6.294, 0.89, 1.888], [-1.259, 5.341, 3.147], [-2.518, 2.67, 3.147], [-1.259, 1.78, 3.147], [-2.518, -0.89, 3.147], [-6.294, 1.78, 3.147], [-7.553, -0.89, 3.147], [-6.294, -1.78, 3.147], [-7.553, 2.67, 3.147], [-3.777, 1.78, 3.147], [-5.036, -0.89, 3.147], [-3.777, -1.78, 3.147], [-5.036, 2.67, 3.147], [-3.776, 0.893, 4.4], [-3.775, 4.447, 4.397], [-1.258, 4.451, 4.4], [-2.518, 0.004, 4.404], [-6.292, -2.666, 4.404], [0.004, 3.562, 4.399], [-7.551, -3.556, 4.4], [-5.031, 0.0, 4.397], [-2.515, 3.559, 4.402], [-6.288, 0.891, 4.404], [-5.037, 3.561, 4.4], [-1.259, 0.892, 4.398], [-6.285, -1.759, 5.658], [-6.289, 1.8, 5.657], [-2.516, -0.903, 5.662], [-1.254, 5.361, 5.66], [-2.516, 2.659, 5.664], [-3.77, -1.77, 5.658], [-1.258, 1.797, 5.66], [-5.03, 2.657, 5.662], [-3.775, 1.798, 5.662], [0.002, 2.651, 5.656], [-5.024, -0.904, 5.656], [0.007, 6.216, 5.66], [-5.032, 3.603, 6.848], [-3.774, 4.428, 6.853], [-1.255, 4.42, 6.84], [-6.293, 0.856, 6.841], [-3.773, 0.861, 6.85], [-1.258, 0.856, 6.848], [-2.517, 3.598, 6.857], [-6.295, -2.698, 6.848], [-5.031, 0.033, 6.845], [0.0, 3.589, 6.845], [-7.55, -3.527, 6.849], [-2.519, 0.031, 6.864], [-3.773, 1.377, 8.12], [-3.764, 4.952, 8.115], [-6.295, -2.192, 8.115], [-5.03, 3.08, 8.127], [-1.262, 1.376, 8.122], [-1.252, 4.942, 8.115], [-2.512, 3.09, 8.13], [-5.034, -0.476, 8.127], [-6.297, 1.375, 8.11], [-0.008, 3.093, 8.123], [-2.509, -0.468, 8.148], [-0.008, 6.654, 8.128], [-3.065, 0.531, 10.307], [-4.326, 3.527, 10.324], [-1.803, 4.664, 10.347], [-0.535, 1.717, 10.37], [-6.847, 2.318, 10.373], [-5.598, -0.632, 10.373], [-2.441, 2.604, 11.776], [-3.692, -1.534, 11.777], [-4.945, 1.438, 11.781], [-1.187, -0.357, 11.785], [-6.205, -2.73, 11.797], [-7.476, 0.244, 11.809], [-0.55, 1.719, 13.348], [-3.067, 0.536, 13.348], [-5.578, -0.646, 13.349], [-4.318, 3.509, 13.349], [-6.842, 2.32, 13.349], [-1.815, 4.688, 13.35], [-4.955, 1.428, 14.871], [-3.696, -1.54, 14.874], [-7.472, 0.238, 14.871], [-6.213, -2.728, 14.873], [-2.437, 2.611, 14.872], [-1.179, -0.355, 14.871], [-4.324, 3.502, 16.395], [-3.067, 0.537, 16.394], [-6.843, 2.315, 16.394], [-5.584, -0.651, 16.394], [-1.807, 4.688, 16.394], [-0.549, 1.722, 16.393], [-4.955, 1.425, 17.917], [-3.696, -1.541, 17.915], [-7.472, 0.236, 17.916], [-6.214, -2.729, 17.917], [-2.437, 2.614, 17.918], [-1.179, -0.354, 17.914]]}, "structure_relaxed_in_r2scan": {"lattice_angstrom": [[0.0, 7.121, 0.0], [-7.553, -3.561, 0.0], [2.501, 1.216, 35.885]], "species": ["Zn", "Zn", "Zn", "Zn", "Zn", "Zn", "Pd", "Pd", "Pd", "Pd", "Pd", "Pd", "Zn", "Zn", "Zn", "Zn", "Zn", "Zn", "F", "F", "F", "F", "F", "F", "F", "F", "F", "F", "F", "F", "C", "C", "C", "C", "C", "C", "C", "C", "C", "C", "C", "C", "C", "C", "C", "C", "C", "C", "C", "C", "C", "C", "C", "C", "C", "C", "C", "C", "C", "C", "C", "C", "C", "C", "C", "C", "C", "C", "C", "C", "C", "C", "C", "C", "C", "C", "C", "C", "C", "C", "C", "C", "C", "C", "C", "C", "C", "C", "C", "C", "C", "C", "C", "C", "C", "C", "C", "C", "C", "C", "C", "C", "C", "C", "C", "C", "C", "C", "C", "C", "C", "C", "C", "C", "C", "C", "C", "C", "C", "C", "C", "C", "C", "C", "C", "C", "C", "C", "C", "C", "C", "C", "C", "C", "C", "C", "C", "C", "C", "C", "C", "C", "C", "C", "C", "C", "C", "C", "C", "C", "C", "C", "C", "C", "C", "C", "C", "C", "C", "C", "C", "C", "C", "C", "C", "C", "C", "C", "C", "C", "C", "C", "C", "C", "C", "C", "C", "C", "C", "C", "C", "C", "C", "C", "C", "C", "F", "F", "F", "F", "F", "F", "F", "F", "F", "F", "F", "F", "Zn", "Zn", "Zn", "Zn", "Zn", "Zn", "Pd", "Pd", "Pd", "Pd", "Pd", "Pd", "Zn", "Zn", "Zn", "Zn", "Zn", "Zn", "Pd", "Pd", "Pd", "Pd", "Pd", "Pd", "Zn", "Zn", "Zn", "Zn", "Zn", "Zn", "Pd", "Pd", "Pd", "Pd", "Pd", "Pd"], "cartesian_positions_angstrom": [[-1.798, 4.669, -15.544], [-6.834, 2.295, -15.545], [-4.316, 3.481, -15.544], [-3.054, 0.509, -15.546], [-5.571, -0.679, -15.544], [-0.536, 1.695, -15.545], [-7.461, 0.212, -13.975], [-6.204, -2.75, -13.967], [-1.166, -0.378, -13.97], [-4.945, 1.4, -13.98], [-3.685, -1.567, -13.967], [-2.425, 2.591, -13.977], [-5.574, -0.673, -12.565], [-6.83, 2.288, -12.57], [-0.541, 1.7, -12.567], [-1.795, 4.665, -12.571], [-4.313, 3.472, -12.576], [-3.057, 0.516, -12.582], [-2.516, 3.083, -9.369], [-7.556, -0.473, -9.367], [-5.039, -0.488, -9.367], [-2.516, -0.48, -9.37], [-5.05, 3.075, -9.364], [-0.002, 6.639, -9.362], [-1.258, 4.932, -9.362], [-6.29, 1.371, -9.362], [-3.783, 1.362, -9.365], [-1.264, 1.36, -9.365], [-3.789, 4.924, -9.37], [-6.302, -2.192, -9.368], [-2.524, 3.587, -8.124], [-5.036, 0.018, -8.123], [-3.78, 0.859, -8.12], [-6.295, 0.854, -8.121], [-2.521, 0.023, -8.124], [-7.557, 0.023, -8.119], [-1.263, 0.859, -8.118], [-3.782, 4.424, -8.124], [-1.263, 4.419, -8.118], [-7.554, -3.533, -8.118], [-5.043, 3.592, -8.123], [-6.3, -2.691, -8.121], [-3.78, 1.79, -6.928], [-2.523, 2.656, -6.927], [-1.264, 1.792, -6.924], [-5.037, 2.656, -6.929], [-6.295, 1.79, -6.927], [-2.52, -0.903, -6.925], [-7.558, -0.905, -6.92], [-5.035, -0.905, -6.922], [-7.553, 2.656, -6.923], [-1.26, 5.354, -6.923], [-3.777, -1.769, -6.924], [-6.297, -1.766, -6.921], [-7.554, 0.002, -5.665], [-7.555, 3.56, -5.665], [-2.521, -0.0, -5.666], [-5.039, 3.556, -5.669], [-6.294, 0.89, -5.667], [-2.52, 3.558, -5.669], [-1.262, 4.448, -5.667], [-3.78, 4.446, -5.668], [-5.036, 0.0, -5.666], [-3.778, 0.891, -5.668], [-1.261, 0.888, -5.666], [-6.295, -2.673, -5.667], [-1.262, 5.339, -4.408], [-5.036, 2.67, -4.408], [-7.552, -0.889, -4.407], [-2.519, 2.672, -4.407], [-6.297, 1.778, -4.408], [-3.778, -1.784, -4.41], [-2.521, -0.888, -4.407], [-3.777, 1.777, -4.408], [-1.259, 1.779, -4.409], [-5.037, -0.889, -4.408], [-6.296, -1.784, -4.408], [-7.556, 2.672, -4.406], [0.0, 0.0, -3.147], [-1.259, 4.451, -3.147], [0.0, 3.561, -3.147], [-1.259, 0.89, -3.147], [-5.036, 3.561, -3.147], [-6.294, 0.89, -3.147], [-5.036, 0.0, -3.147], [-6.294, -2.67, -3.147], [-2.518, 3.561, -3.147], [-3.777, 0.89, -3.147], [-2.518, 0.0, -3.147], [-3.777, 4.451, -3.147], [-6.294, -1.78, -1.888], [0.0, 6.231, -1.888], [-6.294, 1.78, -1.888], [0.0, 2.67, -1.888], [-3.777, -1.78, -1.888], [-5.036, 2.67, -1.888], [-3.777, 1.78, -1.888], [-5.036, -0.89, -1.888], [-1.259, 5.341, -1.888], [-2.518, 2.67, -1.888], [-1.259, 1.78, -1.888], [-2.518, -0.89, -1.888], [-5.036, 0.0, -0.629], [-6.294, -2.67, -0.629], [-5.036, 3.561, -0.629], [-6.294, 0.89, -0.629], [-2.518, 0.0, -0.629], [-3.777, 4.451, -0.629], [-2.518, 3.561, -0.629], [-3.777, 0.89, -0.629], [0.0, 0.0, -0.629], [-1.259, 4.451, -0.629], [0.0, 3.561, -0.629], [-1.259, 0.89, -0.629], [-3.777, 1.78, 0.629], [-5.036, -0.89, 0.629], [-3.777, -1.78, 0.629], [-5.036, 2.67, 0.629], [-1.259, 1.78, 0.629], [-2.518, -0.89, 0.629], [-1.259, 5.341, 0.629], [-2.518, 2.67, 0.629], [-6.294, -1.78, 0.629], [-7.553, 2.67, 0.629], [-6.294, 1.78, 0.629], [-7.553, -0.89, 0.629], [-2.518, 3.561, 1.888], [-3.777, 0.89, 1.888], [-2.518, 0.0, 1.888], [-3.777, 4.451, 1.888], [0.0, 3.561, 1.888], [-1.259, 0.89, 1.888], [0.0, 0.0, 1.888], [-1.259, 4.451, 1.888], [-5.036, 0.0, 1.888], [-6.294, -2.67, 1.888], [-5.036, 3.561, 1.888], [-6.294, 0.89, 1.888], [-1.259, 5.341, 3.147], [-2.518, 2.67, 3.147], [-1.259, 1.78, 3.147], [-2.518, -0.89, 3.147], [-6.294, 1.78, 3.147], [-7.553, -0.89, 3.147], [-6.294, -1.78, 3.147], [-7.553, 2.67, 3.147], [-3.777, 1.78, 3.147], [-5.036, -0.89, 3.147], [-3.777, -1.78, 3.147], [-5.036, 2.67, 3.147], [-3.776, 0.894, 4.41], [-3.778, 4.45, 4.403], [-1.261, 4.45, 4.406], [-2.519, -0.001, 4.408], [-6.291, -2.666, 4.406], [-0.002, 3.559, 4.407], [-7.55, -3.557, 4.402], [-5.033, -0.0, 4.406], [-2.519, 3.559, 4.404], [-6.294, 0.888, 4.404], [-5.036, 3.56, 4.405], [-1.259, 0.89, 4.406], [-6.292, -1.763, 5.663], [-6.293, 1.793, 5.664], [-2.522, -0.907, 5.664], [-1.257, 5.356, 5.663], [-2.52, 2.665, 5.667], [-3.778, -1.776, 5.667], [-1.265, 1.795, 5.664], [-5.035, 2.661, 5.665], [-3.775, 1.796, 5.669], [-0.002, 2.653, 5.663], [-5.03, -0.903, 5.664], [0.002, 6.222, 5.662], [-5.038, 3.587, 6.864], [-3.779, 4.423, 6.868], [-1.258, 4.425, 6.861], [-6.295, 0.855, 6.857], [-3.773, 0.862, 6.866], [-1.261, 0.86, 6.858], [-2.517, 3.59, 6.865], [-6.29, -2.689, 6.864], [-5.032, 0.027, 6.861], [-0.003, 3.583, 6.862], [-7.548, -3.526, 6.857], [-2.518, 0.022, 6.863], [-3.771, 1.375, 8.108], [-3.781, 4.918, 8.117], [-6.3, -2.194, 8.113], [-5.041, 3.078, 8.108], [-1.255, 1.364, 8.102], [-1.243, 4.933, 8.105], [-2.507, 3.086, 8.11], [-5.036, -0.482, 8.104], [-6.295, 1.366, 8.1], [0.005, 3.074, 8.106], [-2.521, -0.485, 8.108], [-0.003, 6.635, 8.095], [-3.072, 0.54, 11.23], [-4.336, 3.504, 11.226], [-1.808, 4.697, 11.219], [-0.559, 1.723, 11.222], [-6.849, 2.321, 11.226], [-5.586, -0.646, 11.218], [-2.444, 2.622, 12.622], [-3.7, -1.54, 12.621], [-4.961, 1.428, 12.627], [-1.183, -0.351, 12.628], [-6.221, -2.72, 12.623], [-7.477, 0.24, 12.622], [-0.556, 1.728, 14.194], [-3.072, 0.54, 14.195], [-5.589, -0.648, 14.194], [-4.332, 3.508, 14.195], [-6.848, 2.32, 14.195], [-1.812, 4.693, 14.194], [-4.96, 1.43, 15.718], [-3.701, -1.537, 15.718], [-7.478, 0.242, 15.718], [-6.22, -2.722, 15.718], [-2.443, 2.618, 15.718], [-1.184, -0.35, 15.718], [-4.331, 3.507, 17.266], [-3.073, 0.541, 17.266], [-6.848, 2.32, 17.266], [-5.59, -0.646, 17.266], [-1.813, 4.693, 17.266], [-0.555, 1.728, 17.266], [-4.96, 1.431, 18.814], [-3.701, -1.537, 18.809], [-7.478, 0.244, 18.813], [-6.219, -2.724, 18.808], [-2.443, 2.618, 18.812], [-1.184, -0.35, 18.808]]}}], "notes_on_the_results": {"notes": ["the relaxation of cell 1 stopped before it had settled, so those values aren't a fully relaxed interface's", "at electron barriers under 0.36 eV the Fermi level is inside r²SCAN's own conduction band, whose electrons may hold the barrier up", "the search could add or remove atoms at the chemical potentials given, as if from a reservoir, and the interface energy includes what that gained; had the two crystals been their only source, with pure elements left over, the same cells would give −2.75 J/m², or less if those elements reacted in turn"]}, "run_times": ["structure search with the learned potential PET-MAD, 7 runs (130 to 270 atoms): 586 to 1,775 s each on 16 vCPUs (AMD EPYC, Intel Xeon).", "r²SCAN relaxation in our DFT code, 4 runs (130 to 270 atoms): 527 to 1,415 s each on 16 vCPUs (AMD EPYC).", "r²SCAN single point in our DFT code, 4 runs (130 to 270 atoms): 252 to 1,671 s each on 16 vCPUs (AMD EPYC)."]}